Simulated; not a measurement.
{"molecule": "RuO3", "what": "How ruthenium trioxide ionises, takes up an electron and breaks into ions, in the gas", "formula": "O3Ru", "about": "Each species is calculated as one molecule in vacuum, in its lowest form found. Molecules are chosen to fill series, and some have never been made.", "series": ["The ions of MO3, in the gas", "The ions of RuOₙ, in the gas", "The ions of RuO3Fₙ, in the gas", "Ions by the loss of O from MO3, in the gas", "Ions by the loss of O from RuOₙ, in the gas", "Ions by the loss of O from RuO3Fₙ, in the gas"], "method": {"program": "PySCF 2.15.1, with density fitting. Our own code converges most of its orbitals, by direct minimisation, moves the atoms, and does some of its sums in a faster order.", "structures": "Relaxed in ωB97X-D3(BJ) and def2-TZVP (def2-SVP on C and H past 12 atoms), with core potentials beyond Kr, and with diffuse s and p functions for an anion. Differences of its forces gave the harmonic vibrations. Hirshfeld's charges and spins rest on spherical, spin-restricted Hartree–Fock atoms in their ground configurations, with fractional fillings.", "search": "A neutral's shapes, conformers and spins were searched with the learned potential OrbMol-v2, and then with DFT. Each ion was relaxed in its likely spins, first in def2-SVP, from the neutral's structure, from forms that the potential proposed and, with up to 8 atoms, from stretched and bent ones. It's the lowest form that any start reached, even if its bonds changed. Other isomers weren't searched for, and may lie lower.", "energies": "Differences of single points on those structures, with all electrons and scalar relativity (X2C), in x2c-TZVPPall with diffuse s, p and d functions (on H, x2c-TZVPall with a diffuse s). Each electronic state is the lowest found in ωB97X-D3(BJ), and the other methods start from it. Open shells are unrestricted, and so is a singlet where that was found to lower it. The main method is ωB97M-V, whose VV10 term is added after convergence, and B2GP-PLYP is a double hybrid. Each species has the spin that is lowest in ωB97M-V, unless all three other functionals put another lower. PBE0, and r²SCAN more so, tend to spread a hole or an extra electron too widely, which makes such ions too stable. An anion counts only if it holds its electron, in ωB97M-V and at its own structure, since the energy of one that doesn't depends on the basis.", "CCSD(T)": "On BHandHLYP's determinant of the same state, in x2c-QZVPPall with diffuse s to f functions (on H, x2c-TZVPPall with diffuse s and p). The empty orbitals are cut to the natural ones with fillings over about 10⁻⁴, and MP2 adds the rest. The valence is correlated, with the outer core of groups 1 to 12 and the filled d shell of groups 13 and 14. It isn't extrapolated to a complete basis.", "shared_terms": "Every method's value includes the same spin–orbit shift, from two-component X2C with Boettger's screening, in a split-valence basis, with 30% exact and 70% non-collinear Slater exchange, whose spin part is scaled where a transition metal's spin would otherwise change. In tests that scaling itself lowered a state by up to 0.14 eV (2% of an ionisation energy), and which states had it isn't recorded. The shift can also miss much of a degenerate level's lowering, which matters most in small radicals of heavy metals. Adiabatic values and thresholds are for 0 K, with the same unscaled zero-point energies. Vertical ones have none. An affinity is positive where the anion lies below the neutral.", "neutrals_whose_search_was_refined_in_PBE0-D3(BJ)_in_dft": ["RuO3", "RuO2"]}, "checks_against_measurements": ["On 24 measured vertical ionisation energies of transition metals' compounds (d⁰ and d¹⁰ halides and oxides, metallocenes and two carbonyls), ωB97M-V is off by a mean of 0.22 eV (2.3%), which passes the limit of 5% that was set beforehand, as do its trends. Its mean signed error is -0.7%, and its largest is 0.64 eV. Its differences between related molecules are 32% off, and 27 of the 30 that are clearly not zero have the right sign. The other methods' mean errors are PBE0-D3(BJ) 3.5% on 24, r²SCAN-D4 4.2% on 24, B2GP-PLYP-D3(BJ) 4.2% on 24, CCSD(T) 1.6% on 16.", "On 23 measured adiabatic ionisation energies of transition metals' compounds (small oxides, carbonyls, Cp compounds and three monofluorides), ωB97M-V is off by a mean of 0.22 eV (2.9%), which passes the limit of 5% that was set beforehand, as do its trends. It had no case like this one, so this counts as unchecked.", "On 36 measured adiabatic electron affinities of transition metals' compounds (mostly oxides and carbonyls, with only two halides), ωB97M-V is off by a mean of 0.20 eV (9.8%), which passes the limit of 12% that was set beforehand, as do its trends. It had no case like this one, so this counts as unchecked.", "On 14 measured vertical detachment energies (two thirds of them of metal halides' closed-shell anions), ωB97M-V is off by a mean of 0.13 eV (2.7%), but that is too few to judge. It gave no value for 1 more. Its mean signed error is -2.0%, and its largest is 0.22 eV. Its differences between related molecules are 17% off, and 5 of the 5 that are clearly not zero have the right sign. The other methods' mean errors are PBE0-D3(BJ) 11.1% on 14, r²SCAN-D4 15.0% on 14, B2GP-PLYP-D3(BJ) 5.4% on 14, CCSD(T) 1.2% on 14.", "On 16 measured thresholds of dissociative ionisation (of halomethanes, three hydrides and three carbonyls), ωB97M-V is off by a mean of 0.25 eV (2.1%), which passes the limit of 3% that was set beforehand, as do its trends. It had no case like this one, so this counts as unchecked.", "Vertical affinities and the other thresholds have no check of their own."], "check_of_the_search": "120 of these molecules, of up to 25 atoms, were drawn at random and calculated again from other starts, with twice the search. Of 63 main-group ones, 59 kept their ionisation energies and adiabatic affinity within 0.05 eV (about 0.5% of an ionisation energy), and in 1 a value changed by over 0.2 eV or only one search found the ion. Of 57 with a transition metal, 54 kept their ionisation energies and adiabatic affinity within 0.05 eV (about 0.5% of an ionisation energy), and in none a value changed by over 0.2 eV or only one search found the ion.", "check_in_a_second_code": "Psi4 1.11 repeated ωB97M-V's single points for 56 small molecules drawn at random, from its own first guess and with no search for the electronic state. Of 99 adiabatic ionisation energies and affinities, 88 agree within 0.02 eV (about 0.2% of an ionisation energy, or 1% of an affinity), and 9 differ by over 0.1 eV. In 8 of those Psi4's total energies are the higher, as they would be if it stopped in a higher state. The median difference is 0.3 meV. ", "doubts": ["Some of these results are doubtful; see the notes after them."], "ionisation": {"vertical_ionisation_energy": {"eV": {"ωB97M-V": 11.23, "PBE0-D3(BJ)": 11.04, "r²SCAN-D4": 10.76, "B2GP-PLYP-D3(BJ)": 11.15, "CCSD(T)": 10.91}, "agreement": "They agree on its sign, and span 0.47 eV (4% of ωB97M-V's).", "of_which_eV": {"spin–orbit": 0.01}}, "adiabatic_ionisation_energy": {"eV": {"ωB97M-V": 11.12, "PBE0-D3(BJ)": 10.86, "r²SCAN-D4": 10.55, "B2GP-PLYP-D3(BJ)": 12.92, "CCSD(T)": 10.96}, "agreement": "They agree on its sign, and span 2.37 eV (21% of ωB97M-V's).", "of_which_eV": {"zero-point": 0.01, "spin–orbit": 0.0}}, "the_ion's_relaxation_from_the_neutral's_structure_in_ωB97M-V_eV": -0.12, "the_orbital_that_is_emptied_in_ωB97M-V": {"percent_on": {"Ru 4d": 55, "O 2p": 30, "Ru 5s": 12}, "rms_radius_Å": 1.4, "without_that_electron_it_is_a": "doublet"}}, "attachment": {"vertical_electron_affinity": {"eV": {"ωB97M-V": 2.83, "PBE0-D3(BJ)": 2.78, "r²SCAN-D4": 2.53, "B2GP-PLYP-D3(BJ)": 2.01, "CCSD(T)": 2.33}, "agreement": "They agree on its sign, and span 0.82 eV (29% of ωB97M-V's).", "of_which_eV": {"spin–orbit": 0.04}}, "adiabatic_electron_affinity": {"eV": {"ωB97M-V": 3.18, "PBE0-D3(BJ)": 3.14, "r²SCAN-D4": 3.0, "B2GP-PLYP-D3(BJ)": 2.44, "CCSD(T)": 2.8}, "agreement": "They agree on its sign, and span 0.74 eV (23% of ωB97M-V's).", "of_which_eV": {"zero-point": 0.04, "spin–orbit": 0.0}}, "anion's_vertical_detachment_energy": {"eV": {"ωB97M-V": 3.37, "PBE0-D3(BJ)": 3.3, "r²SCAN-D4": 3.03, "B2GP-PLYP-D3(BJ)": 2.29, "CCSD(T)": 2.73}, "agreement": "They agree on its sign, and span 1.08 eV (32% of ωB97M-V's).", "of_which_eV": {"spin–orbit": 0.0}}, "the_ion's_relaxation_from_the_neutral's_structure_in_ωB97M-V_eV": -0.34, "the_extra_electron's_orbital_in_the_relaxed_anion_in_ωB97M-V": {"percent_on": {"O 2p": 52, "Ru 4d": 46}, "rms_radius_Å": 1.4, "without_that_electron_it_is_a": "singlet"}}, "breaking": {"a_threshold_is": "The least energy that an electron has to bring, for two parts at rest in their lowest forms. An ion can appear later than that, since no barrier or rate of breaking is calculated, and attachment happens only at the molecule's resonances, which aren't calculated either. A negative threshold means that the step gives out energy. To break a bond into neutrals or an ion pair, an electron usually has to excite the molecule first, which can take several eV more than the energy given. Only the breaks that are listed were calculated, and another, such as one within a ligand or the loss of H2 or HX, may need less.", "breaks": [{"parts": [{"species": "RuO2", "name": "ruthenium dioxide", "spins": {"RuO2": "singlet", "RuO2⁺": "doublet", "RuO2⁻": "doublet"}, "in_ωB97M-V_eV": {"adiabatic ionisation energy": 10.07, "adiabatic electron affinity": 2.26}}, {"species": "O", "name": "oxygen atom", "spins": {"O": "triplet", "O⁺": "quartet", "O⁻": "doublet"}, "in_ωB97M-V_eV": {"adiabatic ionisation energy": 13.79, "adiabatic electron affinity": 1.47}}], "thresholds": [{"bond dissociation energy at 0 K": "RuO3 → RuO2 + O", "eV": {"ωB97M-V": 3.87, "PBE0-D3(BJ)": 4.17, "r²SCAN-D4": 5.03, "B2GP-PLYP-D3(BJ)": 4.8, "CCSD(T)": 4.58}, "agreement": "They agree on its sign, and span 1.16 eV (30% of ωB97M-V's).", "of_which_eV": {"zero-point": -0.1, "spin–orbit": 0.02}}, {"dissociative ionisation": "e⁻ + RuO3 → RuO2⁺ + O + 2 e⁻", "eV": {"ωB97M-V": 13.95, "PBE0-D3(BJ)": 14.06, "r²SCAN-D4": 14.58, "B2GP-PLYP-D3(BJ)": 14.89, "CCSD(T)": 14.41}, "agreement": "They agree on its sign, and span 0.94 eV (7% of ωB97M-V's).", "of_which_eV": {"zero-point": -0.09, "spin–orbit": -0.06}, "dissociation_energy_of_RuO3⁺_into_these_in_ωB97M-V_eV": 2.83}, {"dissociative ionisation": "e⁻ + RuO3 → RuO2 + O⁺ + 2 e⁻", "eV": {"ωB97M-V": 17.66, "PBE0-D3(BJ)": 17.99, "r²SCAN-D4": 18.72, "B2GP-PLYP-D3(BJ)": 18.45, "CCSD(T)": 18.08}, "agreement": "They agree on its sign, and span 1.06 eV (6% of ωB97M-V's).", "of_which_eV": {"zero-point": -0.1, "spin–orbit": 0.02}, "dissociation_energy_of_RuO3⁺_into_these_in_ωB97M-V_eV": 6.54}, {"dissociative attachment": "e⁻ + RuO3 → RuO2⁻ + O", "eV": {"ωB97M-V": 1.61, "PBE0-D3(BJ)": 1.89, "r²SCAN-D4": 2.66, "B2GP-PLYP-D3(BJ)": 2.68, "CCSD(T)": 2.31}, "agreement": "They agree on its sign, and span 1.07 eV (66% of ωB97M-V's).", "of_which_eV": {"zero-point": -0.11, "spin–orbit": 0.01}, "dissociation_energy_of_RuO3⁻_into_these_in_ωB97M-V_eV": 4.79}, {"dissociative attachment": "e⁻ + RuO3 → RuO2 + O⁻", "eV": {"ωB97M-V": 2.4, "PBE0-D3(BJ)": 2.8, "r²SCAN-D4": 3.54, "B2GP-PLYP-D3(BJ)": 3.42, "CCSD(T)": 3.19}, "agreement": "They agree on its sign, and span 1.14 eV (48% of ωB97M-V's).", "of_which_eV": {"zero-point": -0.1, "spin–orbit": 0.01}, "dissociation_energy_of_RuO3⁻_into_these_in_ωB97M-V_eV": 5.58}, {"ion pair": "e⁻ + RuO3 → RuO2⁺ + O⁻ + e⁻", "eV": {"ωB97M-V": 12.48, "PBE0-D3(BJ)": 12.69, "r²SCAN-D4": 13.09, "B2GP-PLYP-D3(BJ)": 13.51, "CCSD(T)": 13.02}, "agreement": "They agree on its sign, and span 1.03 eV (8% of ωB97M-V's).", "of_which_eV": {"zero-point": -0.09, "spin–orbit": -0.06}}]}], "notes": ["In ωB97M-V the lowest dissociative ionisation here is e⁻ + RuO3 → RuO2⁺ + O + 2 e⁻, at 13.95 eV. It's the lowest in the other methods too.", "In ωB97M-V the lowest dissociative attachment here is e⁻ + RuO3 → RuO2⁻ + O, at 1.61 eV. It's the lowest in the other methods too."]}, "structures": [{"species": "RuO3", "spin": "singlet", "in_ωB97X-D3(BJ)": {"parts": [{"part": "Ru", "count": 1, "Hirshfeld_charge_e": 0.79}, {"part": "O", "count": 3, "distances_Å": {"Ru–O": 1.655}, "Hirshfeld_charge_e": -0.26}], "angles_degrees": {"O–Ru–O": [120]}, "zero_point_energy_eV": 0.242, "harmonic_wavenumbers_cm⁻¹": "136 327 329 1026 1026 1057", "atoms_Å": "Ru 0.000 0.000 0.000; O 0.374 -1.610 0.095; O -1.504 0.472 -0.506; O 1.128 1.138 0.414"}}, {"species": "RuO3⁺", "spin": "doublet", "⟨S²⟩_in_ωB97M-V": 0.77, "starts_relaxed": {"by the learned potential": 18, "by DFT": 7}, "in_ωB97X-D3(BJ)": {"parts": [{"part": "Ru", "count": 1, "Hirshfeld_charge_e": 1.24, "Hirshfeld_spin": 0.61}, {"part": "O", "count": 3, "distances_Å": {"Ru–O": 1.635}, "Hirshfeld_charge_e": -0.08, "Hirshfeld_spin": 0.13}], "angles_degrees": {"O–Ru–O": [114]}, "zero_point_energy_eV": 0.25, "harmonic_wavenumbers_cm⁻¹": "212 342 343 1030 1030 1070", "atoms_Å": "Ru 0.000 0.000 0.000; O 0.215 -1.553 0.465; O -1.566 0.457 -0.116; O 0.959 1.074 0.776"}}, {"species": "RuO3⁻", "spin": "doublet", "⟨S²⟩_in_ωB97M-V": 0.8, "spins_relaxed": ["doublet", "quartet"], "electronic_energies_of_other_low_spins_over_this_one_eV": {"quartet": {"ωB97M-V": 0.43, "PBE0-D3(BJ)": 0.34, "r²SCAN-D4": 0.41, "B2GP-PLYP-D3(BJ)": 0.45}}, "starts_relaxed": {"by the learned potential": 22, "by DFT": 13}, "in_ωB97X-D3(BJ)": {"parts": [{"part": "Ru", "count": 1, "Hirshfeld_charge_e": 0.43, "Hirshfeld_spin": 0.5}, {"part": "O", "count": 2, "distances_Å": {"Ru–O": 1.716}, "Hirshfeld_charge_e": -0.49, "Hirshfeld_spin": 0.32}, {"part": "O", "count": 1, "distances_Å": {"Ru–O": 1.68}, "Hirshfeld_charge_e": -0.45, "Hirshfeld_spin": -0.12}], "angles_degrees": {"O–Ru–O": [112, 124]}, "zero_point_energy_eV": 0.202, "harmonic_wavenumbers_cm⁻¹": "99 190 317 746 937 973", "atoms_Å": "Ru 0.000 0.000 0.000; O -0.014 -0.967 1.417; O 1.590 0.286 -0.577; O -1.388 0.600 -0.734"}}], "notes_on_the_results": {"doubts": ["ωB97M-V is 0.78 eV from CCSD(T) for e⁻ + RuO3 → RuO2 + O⁻ (and over 0.35 eV for the adiabatic electron affinity, the vertical electron affinity, the anion's vertical detachment energy and 5 more thresholds), so the main value is unsure.", "CCSD(T) is unsure, since its triples move it by 0.89 eV for e⁻ + RuO3 → RuO2⁻ + O (and over 0.6 eV for 4 more thresholds).", "The double hybrid lies 1.80 eV outside the other functionals' range for the adiabatic ionisation energy (and over 0.6 eV for the anion's vertical detachment energy). Either side may be wrong, as where one determinant describes a species badly.", "In the reference determinant of CCSD(T), RuO3⁺ is a mixture of spins (⟨S²⟩ is 0.99, against 0.75 for a pure doublet), which makes CCSD(T) and B2GP-PLYP-D3(BJ) less sure.", "In the reference determinant of B2GP-PLYP-D3(BJ), RuO3⁻ is a mixture of spins (⟨S²⟩ is 0.97, against 0.75 for a pure doublet), which makes B2GP-PLYP-D3(BJ) less sure.", "In the reference determinant of B2GP-PLYP-D3(BJ), RuO3⁺ at the neutral's structure is a mixture of spins (⟨S²⟩ is 0.99, against 0.75 for a pure doublet), which makes B2GP-PLYP-D3(BJ) less sure.", "In the reference determinant of B2GP-PLYP-D3(BJ), RuO3⁻ at the neutral's structure is a mixture of spins (⟨S²⟩ is 0.90, against 0.75 for a pure doublet), which makes B2GP-PLYP-D3(BJ) less sure.", "In B2GP-PLYP-D3(BJ) the adiabatic ionisation energy is above the vertical one, by up to 1.77 eV in electronic energy, which a method's own lowest structures and states couldn't give. These are single points on ωB97X-D3(BJ)'s, so at least one of the two values is poor there.", "In B2GP-PLYP-D3(BJ) the adiabatic affinity is above the vertical detachment energy, by up to 0.11 eV in electronic energy, which a method's own lowest structures and states couldn't give. These are single points on ωB97X-D3(BJ)'s, so at least one of the two values is poor there."]}, "run_times": ["ωB97X-D3(BJ) relaxations of a neutral species, with its vibrations, and its single points in four functionals and with spin–orbit coupling, and its ions at that structure, its Hartree–Fock orbitals and its dipole in small fields, in PySCF, 3 runs (1 to 4 atoms): 36 to 700 s each on 4 vCPUs (AMD EPYC).", "CCSD(T) in a quadruple-zeta basis, in PySCF, 6 runs (4 atoms): 66 to 513 s each on 16 vCPUs (AMD EPYC, Intel Xeon).", "search over the ions' shapes, conformers and spins, with the learned potential OrbMol-v2, 2 runs (3 to 4 atoms): 16 to 22 s each on 4 vCPUs (AMD EPYC).", "ωB97X-D3(BJ) relaxations of a cation, with its vibrations, and its single points in four functionals and with spin–orbit coupling, in PySCF, 3 runs (1 to 4 atoms): 7 to 450 s each on 4 vCPUs (AMD EPYC).", "ωB97X-D3(BJ) relaxations of an anion, with its vibrations, and its single points in four functionals and with spin–orbit coupling, in PySCF, 3 runs (1 to 4 atoms): 10 to 835 s each on 4 vCPUs (AMD EPYC).", "CCSD(T) in a quadruple-zeta basis, in PySCF, 6 runs (3 atoms): 50 to 294 s each on 8 vCPUs (AMD EPYC, Intel Xeon).", "CCSD(T) in a quadruple-zeta basis, in PySCF, 3 runs (1 atoms): 5 to 10 s each on 4 vCPUs (AMD EPYC)."]}